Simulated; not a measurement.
{"material": "amorphous Si₈₀Ca₂₀ oxynitride with 52% N", "nominal_atomic_percent": {"Ca": 8.24, "N": 30.59, "O": 28.24, "Si": 32.94}, "how_its_cells_were_made": "The learned potential PET-MAD-S 1.6 cooled 6 melts of about 98 atoms (starting temperature 3700 to 4200 K) at 82 to 93 K/ps, with its pressure corrected to DFT's, to 45% of their starting temperature, and then to 300 K in a few ps. VASP, in r²SCAN+rVV10 without spin, then relaxed each glass's atoms and volume at 0 K. Springs kept the hot anions from pairing. So fast a quench leaves more disorder than a real glass has, and the composition may really crystallise or unmix.", "cell": "Number 2 of 6. One cell's values scatter about the glass's.", "atoms_in_the_cell": {"Ca": 8, "N": 30, "O": 29, "Si": 33}, "structure": {"method": "A learned potential's quench, last relaxed in r²SCAN+rVV10 by our DFT code.", "cubic_cell_side_angstrom": 10.618, "positions_angstrom": {"Ca": [[5.31, 7.92, 7.72], [7.18, 1.32, 8.86], [0.72, 0.8, 8.59], [0.77, 2.86, 1.21], [1.23, 8.06, 8.17], [3.09, 5.39, 2.86], [7.67, 4.94, 3.05], [4.07, 2.77, 0.01]], "N": [[0.09, 0.51, 1.06], [1.99, 5.68, 8.19], [3.65, 3.4, 8.12], [6.64, 8.13, 10.52], [2.59, 10.09, 2.03], [9.62, 7.53, 1.13], [2.59, 0.9, 7.15], [7.94, 5.58, 0.16], [1.25, 8.81, 10.47], [5.48, 4.73, 6.72], [1.08, 3.55, 9.36], [7.72, 6.36, 6.42], [6.47, 8.22, 4.47], [2.99, 5.09, 0.37], [4.81, 6.11, 9.06], [5.01, 2.05, 5.97], [9.44, 3.33, 2.49], [0.45, 6.05, 10.54], [3.56, 8.01, 3.59], [8.96, 7.5, 8.97], [9.19, 7.27, 4.1], [9.89, 2.31, 7.86], [6.1, 3.59, 9.33], [2.27, 1.19, 4.45], [9.39, 5.11, 8.63], [8.83, 3.06, 10.31], [9.78, 4.87, 4.8], [4.06, 7.87, 0.8], [7.28, 9.58, 8.18], [8.45, 9.5, 2.63]], "O": [[3.57, 9.12, 8.5], [3.59, 3.77, 4.59], [6.97, 3.42, 1.3], [6.67, 0.29, 4.35], [8.05, 1.1, 1.51], [9.74, 2.22, 5.02], [8.52, 9.02, 5.84], [4.6, 1.16, 3.29], [6.54, 3.97, 4.71], [10.29, 6.9, 6.6], [5.5, 5.76, 1.02], [1.43, 6.72, 4.77], [10.09, 9.89, 7.68], [1.96, 9.17, 5.7], [1.68, 7.37, 2.04], [4.02, 7.34, 5.81], [1.19, 3.49, 3.7], [1.66, 3.45, 6.31], [7.36, 7.04, 2.27], [2.52, 0.51, 10.11], [5.14, 5.86, 3.81], [2.79, 2.17, 1.81], [8.64, 9.95, 10.43], [4.27, 10.22, 5.4], [8.12, 0.89, 6.65], [7.96, 3.51, 6.71], [5.76, 9.49, 2.21], [4.97, 10.32, 10.54], [4.74, 1.05, 8.63]], "Si": [[5.2, 0.8, 4.77], [10.4, 6.37, 5.01], [1.71, 5.2, 9.81], [2.99, 8.41, 2.04], [6.84, 6.67, 0.77], [3.84, 10.43, 9.34], [10.12, 3.47, 4.02], [5.39, 8.97, 0.72], [4.24, 6.22, 0.02], [3.03, 0.96, 2.84], [3.96, 1.85, 7.39], [5.04, 3.7, 5.42], [7.93, 8.79, 9.51], [5.03, 4.57, 8.38], [7.09, 4.74, 6.17], [4.98, 7.34, 4.34], [7.33, 4.04, 10.36], [9.06, 6.41, 7.61], [2.17, 2.88, 4.87], [2.69, 0.06, 5.73], [8.58, 9.98, 7.13], [2.63, 7.83, 5.01], [2.06, 4.06, 7.8], [7.93, 7.68, 5.23], [9.94, 3.53, 8.97], [9.01, 2.27, 6.48], [9.39, 6.24, 10.11], [6.89, 9.61, 3.38], [8.82, 7.84, 2.52], [9.12, 10.49, 1.29], [0.64, 7.54, 0.76], [8.45, 2.64, 1.37], [1.49, 10.27, 0.65]]}}, "density": {"method": "The volume that VASP's r²SCAN+rVV10 gave after the learned potential's quench.", "known_error": "It was 4% from the measured density (root mean square) in 45 oxide glasses and dense films.", "g_per_cm3": 2.96}, "thermal_conductivity": {"method": "Calculated by the harmonic theory of Allen and Feldman, in r²SCAN+rVV10 without spin, by our plane-wave PAW DFT code. That relaxed the cell's atoms again at its volume, to 0.003 eV/Å, and found its force constants by perturbation theory, at 500 eV and Γ. They were interpolated to 4×4×4 wavevectors, with the long-ranged forces of the Born charges. A mode's diffusivity sums its couplings to the others by the heat flux, and we gave that sum's delta function a Gaussian's standard deviation of 1.6 meV, which is four spacings of the lower half of the modes. The modes have Bose–Einstein statistics, and the structure is frozen at every temperature. Anharmonicity, the long free paths of sound waves, any electrons' heat and a film's interfaces are left out.", "known_error": "It usually reads low, and it failed its check on films. For about 55 bulk oxide glasses at room temperature, it gave a median 0.8 of the measured value, and 0.65 to 1.1 for eight in ten. About a quarter of those were measured as diffusivities, which we multiplied by our own heat capacities. For 19 oxide and nitride films the median was 0.8 too, but that range was 0.5 to 1.6, and it predicted the changes between one laboratory's films no better than assuming none. In–Zn and In–Ga–Zn oxides read 0.45 to 0.75, and no oxide of Hf or Zr could be checked. Other temperatures are nearly unchecked, and the cold values can be much lower still, as Si₃N₄'s was at 100 K.", "at_300_k_w_per_m_k": 1.1, "along_x_y_and_z_at_300_k_w_per_m_k": [1.07, 1.08, 1.15], "by_temperature_w_per_m_k": {"100 K": 0.456, "150 K": 0.696, "200 K": 0.872, "250 K": 1.0, "300 K": 1.1, "400 K": 1.23, "500 K": 1.31, "600 K": 1.36}}, "dielectric_response": {"method": "Perturbation theory in r²SCAN+rVV10 by our DFT code, on a shifted 2×2×2 mesh, with the ions' part from the harmonic modes at Γ. One soft mode can dominate that part in a cell.", "known_error": "These weren't themselves checked against measurements. In 356 oxide cells both constants were a median 2% above those of a method in VASP, whose static constant erred by about 25% against measured oxides. That one was 1.6 to 1.8 times too high for five of nine films with much La or Zr, and only 0.4 to 0.6 of the four highest measured constants, those of Nb₂O₅, SrTa₂O₆, LaLuO₃ and a bismuth borate.", "electronic_dielectric_constant": 3.37, "static_dielectric_constant": 10.3, "mean_born_charges_e": {"Ca": 2.46, "N": -2.29, "O": -1.92, "Si": 3.18}}, "run_times": ["r²SCAN+rVV10 relaxation, perturbation theory with a field and Allen–Feldman sums in our DFT code (100 atoms): 372 s on 16 vCPUs (AMD EPYC)."]}